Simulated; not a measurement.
{"conductor": "Mo (bcc)", "boundary": "Σ17 (530)[001] symmetric tilt boundary", "disorientation_deg": 28.1, "guest": "Si", "series": ["The resistance that guests add to the Σ17 (530)[001] symmetric tilt boundary of Mo (bcc)", "The resistance that Si adds to conductors' grain boundaries"], "method": "Landauer transmission at zero bias between two semi-infinite perfect crystals, from plane-wave PAW DFT in our DFT code, in r²SCAN, PBEsol and LAK (the meta-GGA of Lebeda, Aschebrock and Kümmel), all on one structure. The junction's potential comes from a slab of 92 atoms, with about 15 Å or more of each crystal, k-points that span 38 Å or more, a Gaussian smearing of 0.1 eV and no search for lower electronic states. Each crystal's potential comes from a bulk run of its own. The plane waves fade out smoothly around 450 eV in r²SCAN, 300 eV in PBEsol and 570 eV in LAK. The conductance per area, G, is averaged over the electrons' energies at 300 K, with the atoms at rest, and is summed over 1,155 inequivalent k-points in r²SCAN, which the program refined. With G₁ and G₂ the perfect crystals' ballistic conductances, the specific resistance is 1/G − (1/G₁ + 1/G₂)/2, a formula that takes the arriving electrons' directions to be randomised. 1 fΩ m² is 10⁻¹⁵ Ω m². Those sizes and methods are of the cell with 3.46 guests per nm². The clean boundary has the same cutoffs, in its own repeat.", "structure_found_by": "The clean boundary is flat, ordered and at 0 K. 2,924 trials on interatomic potentials, ranked by the learned potential PET-MAD, proposed its forms. r²SCAN relaxed the best in a periodic bicrystal, whose boundaries are about 13 Å apart, and this is the lowest that ended soundly, or the simplest that ties with it. It was then set between two perfect crystals at r²SCAN's lattice, which were held at the offset of that bicrystal's grains, and r²SCAN relaxed the 20 Å between them again, in a slab with about 7 Å or more of each. At 1.15 guests per nm², a learned potential proposed the guest's sites, r²SCAN relaxed 6 of them, and the lowest sound one was taken. Each denser cell starts from that site in a smaller repeat, with no new search, so it needn't be the lowest form at its coverage, and whether it would form wasn't calculated. Every cell was relaxed as a bicrystal with guests at one of its two boundaries, whose grains could part and slide, and then between perfect crystals as the clean one was. The guests are an ordered array, and not a random one. The dilute guest had no moment over 0.1 μB, so no cell has spin.", "tests": "On 15 ordered grain boundaries in 11 conductors, 25 Å of each crystal in the slab changed the resistance by at most 0.5%. Relaxing a region about 10 Å thicker around each of those boundaries changed its resistance by at most 2%. As a second code, SIESTA with TBtrans repeated 200 of our smaller ordered boundaries in PBEsol, on the same structures and by the same formula. Of those, 95 had a guest, and 183 were drawn at random. It gave no result on 2 more. Our DFT code's whole resistance differed from SIESTA's by a median 1.3%, and by at most 20%. In seven null tests, in which the guest was the host's own atom in a shaken supercell, the resistance came within 1.5% of the clean boundary's, and our margin for a real change is twice that. Without the refined run, what the guests add in the main method moved by a median 0.2% of the clean boundary's resistance, and by at most 3%, in 51 cells of 19 cases. A null test at copper's coherent twin was then 3.6% off, so without that run the margin is 7% at a boundary that reflects under a tenth.", "lab_check": "We found no usable measurement of what a known amount of an impurity adds to a boundary's resistance. On elemental metals' clean boundaries this method missed its lab check, as in earlier studies, since real polycrystals resisted up to several times as much.", "the_dilute_site": {"about": "In r²SCAN, PBEsol and RPBE, on r²SCAN's structures, scaled to each method's lattice, at a fixed length and at 0 K. A negative energy favours the boundary over the guest's lowest site in the bulk. In 20 tests, twice the area moved such an energy by about 0.04 eV on average (3 to 6% of the mean size), and by 0.2 eV at most. The lab check above isn't of these energies.", "sort": "in place of Mo", "distance_from_the_boundary's_plane_A": 0.53, "segregation_energy_eV": {"r²SCAN": -0.64, "PBEsol": -0.51, "RPBE": -0.57}}, "by_coverage": [{"guests_per_nm2": 1.15, "guests'_spacing_along_their_rows_and_between_those_A": [9.5, 9.2], "doubts": ["Some of these results are doubtful; see the notes after them."], "results": {"r²SCAN": {"specific_resistance_fOhm_m2": 0.868, "conductance_per_fOhm_m2": 0.5872, "perfect_crystal's_ballistic_conductance_per_fOhm_m2": 1.2, "percent_of_channels_reflected": 50.9, "program's_estimate_of_the_k_sum's_error_in_the_conductance_percent": 0.8}, "PBEsol": {"specific_resistance_fOhm_m2": 0.821, "conductance_per_fOhm_m2": 0.6137, "perfect_crystal's_ballistic_conductance_per_fOhm_m2": 1.24, "percent_of_channels_reflected": 50.4, "program's_estimate_of_the_k_sum's_error_in_the_conductance_percent": 0.9}, "LAK": {"specific_resistance_fOhm_m2": 0.925, "conductance_per_fOhm_m2": 0.5585, "perfect_crystal's_ballistic_conductance_per_fOhm_m2": 1.15, "percent_of_channels_reflected": 51.6, "program's_estimate_of_the_k_sum's_error_in_the_conductance_percent": 0.8}}, "clean_boundary's_specific_resistance_fOhm_m2": {"r²SCAN": 0.861, "PBEsol": 0.811, "LAK": 0.937}, "added_resistance_fOhm_m2": {"r²SCAN": 0.007, "PBEsol": 0.01, "LAK": -0.012}, "added_as_percent_of_the_clean": {"r²SCAN": 1, "PBEsol": 1, "LAK": -1}, "agreement": "The change is within our margin of 3% in every method.", "in_r²SCAN": {"guest's_neighbours_within_1.25_times_its_shortest_bonds_A": {"Mo": [2.45, 2.45, 2.62, 2.64, 2.81, 2.84, 2.88, 2.97, 3.01, 3.03, 3.05]}, "widening_over_the_clean_boundary_A": -0.04, "grains'_slide_from_the_start_A": 0.37, "largest_change_in_a_distance_under_3.5_A_from_the_start_A": 0.24, "guest's_Bader_charge_e": -0.57}, "notes_on_the_results": {"doubts": ["From its start at the searched site the grains slid by 0.4 Å, and neighbours' distances changed by up to 0.2 Å. So the boundary has changed its form, and the added resistance includes that.", "In r²SCAN and PBEsol and LAK this cell or the clean one lacks the second, refined self-consistent run, so their difference is less sure."]}}, {"guests_per_nm2": 3.46, "guests'_spacing_along_their_rows_and_between_those_A": [3.2, 9.2], "doubts": ["Some of these results are doubtful; see the notes after them."], "results": {"r²SCAN": {"specific_resistance_fOhm_m2": 0.831, "conductance_per_fOhm_m2": 0.6005, "perfect_crystal's_ballistic_conductance_per_fOhm_m2": 1.2, "percent_of_channels_reflected": 49.9, "program's_estimate_of_the_k_sum's_error_in_the_conductance_percent": 0.9}, "PBEsol": {"specific_resistance_fOhm_m2": 0.795, "conductance_per_fOhm_m2": 0.6241, "perfect_crystal's_ballistic_conductance_per_fOhm_m2": 1.24, "percent_of_channels_reflected": 49.6, "program's_estimate_of_the_k_sum's_error_in_the_conductance_percent": 0.8}, "LAK": {"specific_resistance_fOhm_m2": 0.885, "conductance_per_fOhm_m2": 0.5717, "perfect_crystal's_ballistic_conductance_per_fOhm_m2": 1.16, "percent_of_channels_reflected": 50.6, "program's_estimate_of_the_k_sum's_error_in_the_conductance_percent": 0.9}}, "clean_boundary's_specific_resistance_fOhm_m2": {"r²SCAN": 0.861, "PBEsol": 0.811, "LAK": 0.937}, "added_resistance_fOhm_m2": {"r²SCAN": -0.029, "PBEsol": -0.016, "LAK": -0.052}, "added_as_percent_of_the_clean": {"r²SCAN": -3, "PBEsol": -2, "LAK": -6}, "agreement": "The change is within our margin of 3% in some of the methods.", "in_r²SCAN": {"guest's_neighbours_within_1.25_times_its_shortest_bonds_A": {"Mo": [2.42, 2.42, 2.54, 2.54, 2.69, 2.69, 2.87, 2.88]}, "widening_over_the_clean_boundary_A": -0.17, "grains'_slide_from_the_start_A": 0.31, "largest_change_in_a_distance_under_3.5_A_from_the_start_A": 0.26, "guest's_Bader_charge_e": -0.49}, "notes_on_the_results": {"doubts": ["In r²SCAN and PBEsol and LAK this cell or the clean one lacks the second, refined self-consistent run, so their difference is less sure."]}}], "the_boundary": {"about": "In r²SCAN, for the clean boundary in the periodic bicrystal. A bond joins atoms within 3.8 Å. An atom is disturbed if its neighbours lie, as a root mean square, over a tenth of the shortest bond from their places in either grain.", "lattice_constants_A": [3.151, 3.151, 3.151], "energy_J_m2": 2.053, "excess_volume_A3_per_A2": 0.22, "repeat's_area_A2": 28.9, "the_boundary's_plane_is": "a glide plane", "disturbed_atoms_per_nm2": 34.6, "net_bonds_missing_per_nm2": 6.9, "shortest_distances_A": {"bicrystal": {"Mo–Mo": 2.45}, "bulk": {"Mo–Mo": 2.73}}}, "structure_at_3.46_guests_per_nm2": {"guest's_place_among_the_atoms_between_counted_from_0": 17, "repeat_in_the_plane_A": [[3.1508, 0.0, 0.0], [-1.5754, 9.186, 0.0]], "lower_crystal": {"fills_the_heights_below_A": 3.353, "vectors_A": [[3.1508, 0.0, 0.0], [1.5754, 9.186, 0.0], [1.5754, 2.1614, 0.5404]], "atoms_A": [["Mo", 1.97, 3.4, 6.865]]}, "atoms_between_A": [["Mo", -1.176, 8.804, 3.622], ["Mo", 1.97, 1.776, 4.166], ["Mo", 0.387, 3.944, 4.701], ["Mo", 1.965, 6.107, 5.246], ["Mo", 0.397, 8.268, 5.798], ["Mo", 0.394, 1.24, 6.321], ["Mo", 1.962, 3.387, 6.861], ["Mo", 0.389, 5.574, 7.399], ["Mo", -1.166, 7.733, 7.955], ["Mo", 1.986, 0.69, 8.511], ["Mo", 0.352, 2.826, 9.008], ["Mo", 1.914, 5.039, 9.488], ["Mo", 0.459, 7.175, 10.165], ["Mo", 0.502, 0.171, 10.652], ["Mo", 1.792, 2.33, 11.287], ["Mo", 0.169, 4.476, 11.492], ["Mo", -0.856, 6.744, 12.56], ["Si", 0.72, 8.74, 12.563], ["Mo", 1.27, 4.481, 13.635], ["Mo", -0.353, 2.332, 13.836], ["Mo", 0.937, 0.173, 14.472], ["Mo", 0.982, 7.179, 14.959], ["Mo", -0.472, 5.042, 15.636], ["Mo", 1.089, 2.83, 16.117], ["Mo", 2.606, 0.697, 16.611], ["Mo", -0.544, 7.737, 17.17], ["Mo", 1.052, 5.581, 17.726], ["Mo", -0.521, 3.395, 18.265], ["Mo", 1.048, 1.246, 18.803], ["Mo", 1.045, 8.277, 19.321], ["Mo", -0.523, 6.114, 19.88], ["Mo", 1.054, 3.947, 20.426], ["Mo", 2.623, 1.784, 20.959], ["Mo", -0.531, 8.811, 21.501], ["Mo", 1.048, 6.651, 22.037], ["Mo", -0.526, 4.486, 22.581]], "upper_crystal": {"fills_the_heights_above_A": 22.852, "vectors_A": [[-3.1508, 0.0, 0.0], [-1.5754, -9.186, 0.0], [-1.5754, -2.1614, 0.5404]], "atoms_A": [["Mo", -0.527, 6.107, 19.88]]}}, "run_times": ["r²SCAN relaxation between two leads, in our DFT code (62 atoms): 21 s on one H200.", "r²SCAN relaxation of a bicrystal and its third vector, in our DFT code, 2 runs (144 atoms): 219 to 476 s each on 32 vCPUs (Intel Xeon).", "r²SCAN relaxation between two leads, in our DFT code, 2 runs (62 to 186 atoms): 101 to 1,946 s each on 32 vCPUs (Intel Xeon).", "r²SCAN transmission in our DFT code, 2 runs (92 to 276 atoms): 106 to 494 s each on one H100.", "PBEsol transmission in our DFT code (276 atoms): 364 s on one H100.", "LAK transmission in our DFT code (276 atoms): 499 s on one H100.", "PBEsol transmission in our DFT code, 2 runs (92 atoms): 821 to 3,063 s each on 32 vCPUs (AMD EPYC, Intel Xeon).", "LAK transmission in our DFT code, 2 runs (92 atoms): 1,602 to 1,824 s each on 32 vCPUs (AMD EPYC).", "r²SCAN relaxation of a bicrystal and its third vector, in our DFT code, 2 runs (48 atoms): 49 to 156 s each on 16 vCPUs (Intel Xeon, Intel Xeon 6975P-C).", "r²SCAN transmission in our DFT code (92 atoms): 2,911 s on 32 vCPUs (AMD EPYC)."]}